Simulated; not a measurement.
{"formula": "FeCo7", "space_group": "Cmmm", "property": "magnetic ground state among collinear orders", "method": {"name": "r²SCAN", "program": "dft", "known_error": "On metals of V to Ni other than oxides and halides in our tests, it told rightly whether a magnet has a net moment or is an antiferromagnet in 82 of 96, made strong magnets' net moments 14% too large on average, and gave moments to 13 of 22 that have no magnetic order. Its competing phases and elements may have used one too. Put on one zero, their energies agreed within 0.13 meV per atom in nine of ten, but about one magnetic run in fifty ended in another state."}, "notes": ["The moments are spins alone, and a site's is that within a sphere whose radius is about 0.4 of its atom's shortest bond.", "A label such as Co1 counts that element's sites, in the structure's order.", "Moments that are too large can reverse the polarisation's sign, as they do in iron.", "r²SCAN puts the magnetic metals Cr, Fe and Co too low in energy beside many of their compounds, so one that has been made can seem unstable, most of all where that element is among its competing phases.", "In our tests r²SCAN made most magnetic metals' net moments too large, a few by over half. A weak moment can be several times too large, and even a large one may not be real."], "caution": "Some of these results are doubtful; see the notes after them.", "structure": {"cell": {"a": 4.971, "b": 9.956, "c": 3.539}, "sites": [["Fe", "2a", 0, 0, 0], ["Co", "2b", 0.5, 0, 0], ["Co", "4i", 0, 0.253, 0], ["Co", "8q", 0.2473, 0.3735, 0.5]], "relaxed_in": "r²SCAN", "starting_structure": "a calculated one from the Alexandria database"}, "values": {"magnetic_order": "ferromagnetic", "kind_of_order_is_decided_in_this_method": true, "net_moment_μB_per_formula_unit": 15.63, "magnetisation_T": 2.08, "site_moments_μB": {"Fe": 2.95, "Co1": 1.93, "Co2": 1.95, "Co3": 1.93}, "spin_polarisation_at_fermi_level_percent": -55, "list_of_orders": [{"order": "parallel spins", "energy_meV_per_magnetic_atom": 0}, {"order": "parallel spins on Fe, Co2 and Co3 with Co1 opposed", "energy_meV_per_magnetic_atom": 136}, {"order": "spins opposed in none of the Co1–Co2 pairs at 2.46 Å, half of the Co3–Co3 pairs at 2.46 Å, none of the Co2–Co3 pairs at 2.47 Å and none of the Co1–Fe pairs at 2.49 Å", "energy_meV_per_magnetic_atom": 187}, {"order": "Co opposed to Fe (spins opposed in none of the Co1–Co2 pairs at 2.46 Å, none of the Co3–Co3 pairs at 2.46 Å, none of the Co2–Co3 pairs at 2.47 Å and all of the Co1–Fe pairs at 2.49 Å) (2.3 μB on Fe)", "energy_meV_per_magnetic_atom": 195}, {"order": "spins opposed in all of the Co1–Co2 pairs at 2.46 Å, half of the Co3–Co3 pairs at 2.46 Å, all of the Co2–Co3 pairs at 2.47 Å and none of the Co1–Fe pairs at 2.49 Å", "energy_meV_per_magnetic_atom": 215}]}, "ground_state": {"method": "r²SCAN", "program": "dft", "energy_above_hull_meV_per_atom": 44}, "notes_on_the_results": {"notes": ["By their coarse meshes of k-points, the list's energies can be several meV off.", "The polarisation is averaged over about 0.1 eV, and is negative since it favours the minority spin.", "This is the lowest state found from 36 collinear starts. The list's distances and energies, per Fe or Co atom, are from rougher runs with fewer k-points, on the structure relaxed from parallel spins. With the two compared states relaxed and with the full k-points, the best other state lies 173 meV per Fe or Co atom higher. The list leaves out further states, from +229 up."]}}